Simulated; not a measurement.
{"formula": "ScHf2Pd4Si4", "space_group": "Immm", "property": "relaxed structure and formation energy", "method": {"name": "r²SCAN", "program": "dft", "known_error": "On alloys and other crystals with few anions or none in our tests, it missed measured formation enthalpies by 0.05 eV per atom and volumes by 1.5% on average. Its competing phases and elements may have used any of our builds. Put on one zero, their energies agreed within 0.13 meV per atom in nine of ten, but about one magnetic run in fifty ended in another state."}, "notes": ["A learned potential took the relaxation's first steps, and DFT finished it. No distortion of lower symmetry was looked for, except any that an order of spins or orbitals brings, so the crystal may be unstable against one.", "The values with spin–orbit coupling rest on a further run, with no atom moved. All the others leave it out.", "The hull is built from a list of measured and predicted phases of these elements, in the same method. Most of those were relaxed by a learned potential and then loosely by DFT, which in a few left the potential's cell as it was.", "In our tests the cohesive energies of 22 transition metals missed by 0.4 eV per atom on average, and a compound carries its elements' errors in proportion.", "The states at the Fermi level are averaged over about 0.1 eV.", "A label such as Si1 counts that element's sites, in the structure's order.", "Our list of phases has no other structure of this formula, so none was compared."], "structure": {"cell": {"a": 3.946, "b": 6.855, "c": 13.066}, "sites": [["Sc", "2a", 0, 0, 0], ["Hf", "4j", 0.5, 0, 0.3784], ["Pd", "8l", 0, 0.2971, 0.3272], ["Si", "4h", 0, 0.1798, 0.5], ["Si", "4i", 0, 0, 0.2174]], "relaxed_in": "r²SCAN", "before_relaxation": {"source": "a calculated one from the Open Quantum Materials Database", "space_group": "Immm", "cell": {"a": 3.959, "b": 6.859, "c": 13.118}, "sites": [["Sc", "2a", 0, 0, 0], ["Hf", "4j", 0.5, 0, 0.3792], ["Pd", "8l", 0, 0.2967, 0.3275], ["Si", "4h", 0, 0.1811, 0.5], ["Si", "4i", 0, 0, 0.2171]]}}, "values": {"formation_energy_eV_per_atom": -0.895, "energy_above_hull_meV_per_atom": 23, "cohesive_energy_eV_per_atom": 5.61, "band_gap_eV": 0.0, "states_at_fermi_level_per_eV_per_atom": 0.46, "unenhanced_sommerfeld_coefficient_mJ_per_K2_per_mol_of_atoms": 1.09, "density_g_per_cm3": 8.83, "volume_Å3_per_atom": 16.06, "magnetic_order": "none", "formation_energy_with_spin_orbit_eV_per_atom": -0.894, "band_gap_with_spin_orbit_eV": 0.0, "states_at_fermi_level_with_spin_orbit_per_eV_per_atom": 0.46, "dimensions_of_bonding": 3, "is_polar": false, "nearest_neighbours_Å": {"Pd–Si": 2.4, "Hf–Si": 2.82, "Sc–Si": 2.84}, "neighbours": {"Sc": "6 Si (2 at 2.84 and 4 at 2.95 Å) and 8 Pd at 3.30 Å", "Hf": "6 Si (4 at 2.82 and 2 at 2.88 Å), 6 Pd (4 at 2.91 and 2 at 3.03 Å) and 1 Hf at 3.18 Å", "Pd": "4 Si (1 at 2.40, 2 at 2.48 and 1 at 2.49 Å), 3 Pd (1 at 2.78 and 2 at 2.90 Å), 3 Hf (2 at 2.91 and 1 at 3.03 Å) and 2 Sc at 3.30 Å", "Si1": "2 Pd at 2.40 Å, 1 Si at 2.46 Å, 4 Hf at 2.82 Å and 2 Sc at 2.95 Å", "Si2": "6 Pd (4 at 2.48 and 2 at 2.49 Å), 1 Sc at 2.84 Å and 2 Hf at 2.88 Å"}, "shortest_distances_of_other_pairs_Å": {"Sc–Hf": 3.78, "Sc–Sc": 3.95}, "lowest_mixture_of_other_formulas": [{"formula": "HfPdSi", "space_group": "Pnma", "share_of_atoms": 0.545, "formation_energy_eV_per_atom": -0.979, "structure_is_from": "the Materials Project"}, {"formula": "ScPd2Si2", "space_group": "I4/mmm", "share_of_atoms": 0.455, "formation_energy_eV_per_atom": -0.845, "structure_is_by_analogy": true}], "energy_above_that_mixture_meV_per_atom": 23}, "notes_on_the_results": {"notes": ["The formation energy is relative to hcp Sc (ferromagnetic in r²SCAN, unlike the real metal; the moments lower that metal by about 40 meV per Sc atom), hcp Hf, fcc Pd (ferromagnetic in r²SCAN, unlike the real metal; the moments lower that metal by about 10 meV per Pd atom) and diamond Si.", "No lower state came from starting with parallel or opposed spins."]}, "run_times": {"relaxation_and_ground_state": ["The learned potential PET-MAD, first guess at the structure, which DFT may not use (11 atoms): 10 s on 4 vCPUs (AMD EPYC).", "r²SCAN single point, 8 runs (11 atoms): from 11 s (192 k-points, light settings) to 26 s (540 k-points) on 4 vCPUs (AMD EPYC), summing to 2.6 min.", "r²SCAN single point, 4 runs (22 atoms, spin-polarised, light settings): from 19 s (96 k-points) to 31 s (144 k-points) on 16 vCPUs (AMD EPYC), summing to 97 s.", "r²SCAN relaxation (11 atoms, 240 k-points, 5 steps): 12 s on 16 vCPUs (AMD EPYC).", "r²SCAN single point with band energies (11 atoms, 240 k-points, bands at 210 k-points): 15 s on 16 vCPUs (AMD EPYC).", "r²SCAN single point with density of states (11 atoms, 135 k-points, 1,080-point k-mesh for the density of states): 10 s on 16 vCPUs (AMD EPYC).", "r²SCAN+SOC single point with density of states (11 atoms, 135 k-points, 1,080-point k-mesh for the density of states): 35 s on 16 vCPUs (AMD EPYC).", "Together these used 56 vCPU-minutes."]}}